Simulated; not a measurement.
{"formula": "La4Y3S8", "space_group": "C2/m", "property": "electric field gradients and quadrupole couplings", "method": {"name": "r²SCAN+rVV10", "program": "dft", "known_error": "In our tests on 74 crystals, 83 quadrupole couplings of various elements lay typically 10% from the measured ones, and within 25% four times in five, though small ones can be far off."}, "caution": "Some of these results are doubtful; see the notes after them.", "structure": {"cell": {"a": 11.394, "b": 11.401, "c": 8.031, "beta": 134.74}, "sites": [["La", "2a", 0, 0, 0], ["La", "2d", 0, 0.5, 0.5], ["La", "4e", 0.25, 0.25, 0], ["Y", "2b", 0, 0.5, 0], ["Y", "4f", 0.25, 0.25, 0.5], ["S", "4g", 0, 0.2566, 0], ["S", "4h", 0, 0.2461, 0.5], ["S", "4i", 0.2523, 0, 0.5132], ["S", "4i", 0.2541, 0, 0.9936]], "relaxed_in": "r²SCAN+rVV10", "starting_structure": "a calculated one from the Alexandria database"}, "values": {"sites": null}, "ground_state": {"method": "r²SCAN+rVV10", "program": "dft", "energy_above_hull_meV_per_atom": 82, "magnetic_order": "none"}, "notes_on_the_results": {"notes": ["The gradients are for atoms at rest. Vzz is the tensor's principal value of largest size, in 10²¹ V/m², and η its asymmetry. C_Q is the size of eQVzz/h, for ¹³⁹La, which has spin 7/2 and Q = +206 mb (Stone, IAEA, INDC(NDS)-0833, 2021). A site's number counts its element's sites in the structure's order. None is given as a value, since a gradient at La didn't settle.", "The gradient at La1 didn't settle, since its Vzz of about +0.74 changes by 0.25 on a coarser mesh of k-points.", "At La2, Vzz = −1.34 at 32° to its shortest bond (to S) and η = 0.94, so ¹³⁹La has C_Q = 6.65 MHz and its highest NQR line at 1.29 MHz. A coarser mesh of k-points changes it by 8%.", "At La3, Vzz = +1.93 at 32° to its shortest bond (to S) and η = 0.74, so ¹³⁹La has C_Q = 9.61 MHz and its highest NQR line at 1.94 MHz. A coarser mesh of k-points changes it by 11%.", "Vzz at other sites: Y1 −1.25, Y2 +0.64 (with η = 0.81, so of unsure sign), S1 −2.85 (with η = 0.99, so of unsure sign), S2 +3.83, S3 +2.87 (with η = 1.00, so of unsure sign), S4 +1.89.", "At another element's site that isn't called unsure, a coarser mesh of k-points may change the gradient by up to a quarter, or by 0.04 × 10²¹ V/m² where it is small."]}, "run_times": {"this_property": ["r²SCAN+rVV10 single point with electric field gradients, 2 runs (15 atoms): 19 s (8×8×8 k-mesh) and 20 s (6×6×6 k-mesh) on 16 vCPUs (AMD EPYC)."]}}